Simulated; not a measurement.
{"formula": "YbSc2Bi", "space_group": "Cmcm", "property": "relaxed structure and formation energy", "method": {"name": "r²SCAN+rVV10", "program": "dft", "known_error": "On compounds with a large volume per atom in our tests, it missed measured formation enthalpies by 0.06 eV per atom and volumes by 1.7% on average. Its competing phases and elements may have used any of our builds. Put on one zero, their energies agreed within 0.13 meV per atom in nine of ten, but about one magnetic run in fifty ended in another state."}, "notes": ["A learned potential took the relaxation's first steps, and DFT finished it. No distortion of lower symmetry was looked for, except any that an order of spins or orbitals brings, so the crystal may be unstable against one.", "The hull is built from a list of measured and predicted phases of these elements, in the same method. Most of those were relaxed by a learned potential and then loosely by DFT, which in a few left the potential's cell as it was.", "In our tests the cohesive energies of 22 transition metals missed by 0.4 eV per atom on average, and a compound carries its elements' errors in proportion.", "Without spin–orbit coupling, which lowers free atoms of Tl, Pb, Bi and Po, the cohesive energy is too high.", "A label such as Sc1 counts that element's sites, in the structure's order.", "The formation energy is relative to fcc Yb, hcp Sc (ferromagnetic in r²SCAN+rVV10, unlike the real metal; the moments lower that metal by about 40 meV per Sc atom) and rhombohedral Bi.", "Our list of phases has no other structure of this formula, so none was compared.", "r²SCAN binds trivalent Yb too weakly, by about 0.6 eV for each Yb atom beyond its usual error, and divalent YbCl₂ by 0.4, in our tests against measurement.", "r²SCAN+rVV10 can give a metal moments that are too large, or that the real one lacks, and can choose the wrong order."], "caution": "Some of these results are doubtful; see the notes after them.", "values": {"formation_energy_eV_per_atom": -0.606, "energy_above_hull_meV_per_atom": 0, "cohesive_energy_eV_per_atom": 3.91, "band_gap_eV": 0.0, "states_at_fermi_level_per_eV_per_atom": 0.64, "unenhanced_sommerfeld_coefficient_mJ_per_K2_per_mol_of_atoms": 1.51, "density_g_per_cm3": 7.27, "volume_Å3_per_atom": 26.94, "magnetic_order": "antiferromagnetic", "kind_of_order_is_decided_in_this_method": false, "net_moment_μB_per_formula_unit": 0.0, "formation_energy_with_spin_orbit_eV_per_atom": -0.582, "band_gap_with_spin_orbit_eV": 0.0, "states_at_fermi_level_with_spin_orbit_per_eV_per_atom": null, "dimensions_of_bonding": 3, "is_polar": false, "nearest_neighbours_Å": {"Sc–Bi": 3.16, "Sc–Sc": 3.17, "Yb–Bi": 3.22}, "neighbours": {"Yb": "5 Bi (1 at 3.22 and 4 at 3.24 Å) and 4 Sc (2 at 3.54 and 2 at 3.68 Å)", "Sc1": "2 Bi at 3.16 Å, 8 Sc (4 at 3.19, 2 at 3.22 and 2 at 3.36 Å) and 2 Yb at 3.54 Å", "Sc2": "8 Sc (2 at 3.17, 4 at 3.19 and 2 at 3.22 Å), 2 Bi at 3.21 Å and 2 Yb at 3.68 Å [cuboctahedron]", "Bi": "4 Sc (2 at 3.16 and 2 at 3.21 Å) and 5 Yb (1 at 3.22 and 4 at 3.24 Å)"}, "lowest_mixture_of_other_formulas": [{"formula": "Yb4Bi3", "space_group": "I-43d", "share_of_atoms": 0.438, "formation_energy_eV_per_atom": -1.065, "structure_is_from": "the Materials Project"}, {"formula": "Sc", "share_of_atoms": 0.375}, {"formula": "Sc2Bi", "space_group": "P4/nmm", "share_of_atoms": 0.188, "formation_energy_eV_per_atom": -0.681, "structure_is_by_analogy": true}], "energy_above_that_mixture_meV_per_atom": -12}, "structure": {"cell": {"a": 4.44, "b": 21.235, "c": 4.571}, "sites": [["Yb", "4c", 0, 0.1875, 0.25], ["Sc", "4c", 0, 0.5579, 0.25], ["Sc", "4c", 0, 0.9484, 0.25], ["Bi", "4c", 0, 0.3394, 0.25]], "relaxed_in": "r²SCAN+rVV10", "before_relaxation": {"source": "a guess, made by putting other elements into another crystal's structure, and relaxing or resizing it with learned potentials", "space_group": "Cmcm", "cell": {"a": 4.548, "b": 21.207, "c": 4.545}, "sites": [["Yb", "4c", 0, 0.1855, 0.25], ["Sc", "4c", 0, 0.5569, 0.25], ["Sc", "4c", 0, 0.9495, 0.25], ["Bi", "4c", 0, 0.3379, 0.25]]}}, "notes_on_the_results": {"notes": ["The values with spin–orbit coupling rest on a further run, with no atom moved and the spins started along c. All the others leave it out. In our tests on four compounds of Pb, formation energies lay 0.12 eV per atom below measured enthalpies on average without the coupling, and 0.03 below with it. The states vary steeply with energy near the Fermi level, so their average can be far from the density at that level itself.", "The states at the Fermi level are averaged over about 0.1 eV. Its bands overlap so little that this average may be what gives it most of them, so they and the Sommerfeld coefficient are only rough.", "The relaxed crystal is itself among the listed phases, one built by analogy with a form of YSc₂Sb.", "The magnetic order is undecided, since the lowest states are too close to rank with confidence.", "It has no gap, as the valence and conduction bands overlap, by at least 0.17 eV. r²SCAN puts ytterbium's filled 4f states too high, which often closes a gap. In that functional the crystal's electrons nearly fill whole bands, so the real one may well be a semiconductor."]}, "run_times": {"relaxation_and_ground_state": ["The learned potential PET-MAD, first guess at the structure, which DFT may not use (8 atoms): 19 s on 4 vCPUs (AMD EPYC).", "r²SCAN+rVV10 single point, 6 runs (8 atoms): from 6 s (160 k-points, light settings) to 83 s (160 k-points, spin-polarised, light settings) on 4 vCPUs, summing to 4.2 min.", "r²SCAN+rVV10 single point, 12 runs (spin-polarised): from 14 s (8 atoms, 240 k-points, light settings) to 59 s (16 atoms, 216 k-points) on 16 vCPUs, summing to 7.1 min.", "r²SCAN+rVV10 relaxation, 2 runs (spin-polarised, 5 steps): 21 s (8 atoms, 160 k-points) and 55 s (16 atoms, 96 k-points) on 16 vCPUs (Intel Xeon).", "r²SCAN+rVV10 single point, 2 runs (8 atoms, 160 k-points, spin-polarised, light settings): 4.8 to 5.4 min each on 4 vCPUs (AMD EPYC).", "r²SCAN+rVV10 single point, 5 runs (16 atoms, spin-polarised, light settings): from 99 s (80 k-points) to 7.7 min (120 k-points) on 16 vCPUs (Intel Xeon), summing to 20 min.", "r²SCAN+rVV10 single point with band energies (16 atoms, 216 k-points, bands at 164 k-points, spin-polarised): 53 s on 16 vCPUs (AMD EPYC).", "r²SCAN+rVV10 single point with density of states (16 atoms, 48 k-points, 384-point k-mesh for the density of states, spin-polarised): 53 s on 16 vCPUs (Intel Xeon).", "r²SCAN+rVV10+SOC single point with density of states (16 atoms, 48 k-points, 384-point k-mesh for the density of states): 4.3 min on 16 vCPUs (Intel Xeon).", "Together these used 10 vCPU-hours."]}}